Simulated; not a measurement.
{"formula": "AgCrSnSe3", "space_group": "Cmcm", "property": "band gap", "method": {"name": "HSE06, without phonons or spin–orbit coupling, but for the values that name the coupling", "program": "dft", "known_error": "In our tests on 44 magnetic insulators of 3d metals, HSE06 missed the measured gap, mostly an edge of absorption, by 0.7 eV on average, and was usually too wide."}, "notes": ["Whether the gap is direct is judged in the zone of the magnetic cell, which is twice as large as the crystal's primitive cell and folds its bands.", "HSE06 can open a false gap in a magnetic chalcogenide, pnictide or intermetallic compound of V, Cr, Fe, Co or Ni that is really a metal, or make a real gap far too wide: in one of our tests three times the measured one.", "That is with the moments along c, and is only an estimate, since a magnet's band edges may be other states in the two methods.", "The remaining notes are on the crystal's structure and ground state.", "r²SCAN can choose the wrong magnetic order, or give one to a crystal that really has none."], "values": {"band_gap_eV": 0.99, "gap_type": "indirect", "least_direct_gap_eV": 1.39, "band_gap_with_spin_orbit_eV": 0.97}, "structure": {"cell": {"a": 3.771, "b": 14.63, "c": 10.288}, "sites": [["Ag", "4c", 0, 0.3225, 0.25], ["Cr", "4a", 0, 0, 0], ["Sn", "4c", 0, 0.6703, 0.25], ["Se", "4c", 0, 0.0372, 0.25], ["Se", "8f", 0, 0.3835, 0.0194]], "relaxed_in": "r²SCAN", "starting_structure": "a calculated one from the Open Quantum Materials Database"}, "ground_state": {"method": "r²SCAN", "program": "dft", "energy_above_hull_meV_per_atom": 56, "band_gap_eV": 0.59, "band_gap_with_spin_orbit_eV": 0.57, "magnetic_order": "antiferromagnetic"}, "notes_on_the_results": {"notes": ["The gap with spin–orbit coupling is HSE06's, less the 0.02 eV that the coupling takes from the gap in r²SCAN on this structure."]}, "run_times": {"this_property": ["HSE06 single point with band energies, 2 runs (24 atoms, 12 k-points, bands at 6 k-points, spin-polarised): 61 to 64 s each on 32 vCPUs (AMD EPYC).", "PBEsol+U single point, 6 runs (24 atoms, 6 k-points, spin-polarised): 13 to 24 s each on 4 vCPUs (AMD EPYC), summing to 2.0 min.", "PBEsol+U search for the lowest filling of the orbitals (24 atoms, 6 k-points, spin-polarised, light settings): 28 s on 4 vCPUs (AMD EPYC).", "Together these used 76 vCPU-minutes."]}}